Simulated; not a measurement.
{"series": "Binding of C₂H₃O₂⁻, to give Ru(III) with n × acetate, at a net charge of +3 − n", "what_changes": "the number of ligands, n", "about": "These values are gathered from the members' own records, and the series may have further members that aren't given here. A pair of members is compared in the methods that have both. The methods disagree on it if two put it in opposite orders, each by more than any stated margin, and it's otherwise too close to tell if one is within that margin. Signs are counted likewise. A percentage is null where the mean size is within the margin. Agreement between methods doesn't show that they're right.", "quantities": [{"quantity": "log₁₀ K of binding, with 12 outer waters", "methods_and_checks": ["Single points in def2-TZVPD and SMD water, with any CCSD(T) in a local approximation (DLPNO) and near its basis limit, on B3LYP-D4's structures and vibrations of the lowest forms that a learned potential proposed, at 25 °C. Any CCSD(T) has ωB97M-V's outer waters. All methods share their arrangements, which scatter by about 6 kJ/mol a solute, so small differences between members may be chance. Against 553 binding constants that were measured, or follow from measured constants, ωB97M-V's values with 12 outer waters were 2.5 powers of ten off on average (50% of their mean size), with a mean error of +1.8. The other methods' average misses were: PBE0-D3(BJ) 3.3, r²SCAN-D4 2.9, CCSD(T) 2.5 (on 131). Between like-charged cases that differ only in the ion or the ligand, the 2741 changes were off by 67% of their measured mean size, and 92% of the 1754 of a power of ten or more had the right sign. Within one oxidation state, the 2708 changes were off by 67% of their measured mean size, and 92% of the 1736 of a power of ten or more had the right sign. The check of ωB97M-V, whose marks were 2 powers of ten, 50% and 85%, was missed."], "members": [{"member": "n = 1", "note": "[Ru(H₂O)₆]³⁺ + C₂H₃O₂⁻ ⇌ [Ru(C₂H₃O₂)(H₂O)₅]²⁺ + H₂O. Its record lists a doubt.", "ωB97M-V": 5.4, "PBE0-D3(BJ)": 5.4, "r²SCAN-D4": 5.5}, {"member": "n = 2", "note": "[Ru(C₂H₃O₂)(H₂O)₅]²⁺ + C₂H₃O₂⁻ ⇌ [Ru(C₂H₃O₂)₂(H₂O)₄]⁺ + H₂O. Its record lists a doubt.", "ωB97M-V": 4.6, "PBE0-D3(BJ)": 5.1, "r²SCAN-D4": 4.8}, {"member": "n = 3", "note": "[Ru(C₂H₃O₂)₂(H₂O)₄]⁺ + C₂H₃O₂⁻ ⇌ [Ru(C₂H₃O₂)₃(H₂O)₃] + H₂O.", "ωB97M-V": 1.8, "PBE0-D3(BJ)": 1.7, "r²SCAN-D4": 1.9}], "agreement": {"margin": 0.5, "all methods": {"on_each_member's_sign": {"agree": 3, "disagree": 0}, "on_each_pair's_order": {"agree": 2, "disagree": 0, "too_close_to_tell": 1}}, "PBE0-D3(BJ) against ωB97M-V": {"on_each_member's_sign": {"agree": 3, "disagree": 0}, "on_each_pair's_order": {"agree": 2, "disagree": 0, "too_close_to_tell": 1}, "mean_difference": 0.133, "mean_absolute_difference_as_percent_of_the_mean_size": 5.1, "mean_absolute_difference_in_changes_between_members_as_percent_of_their_mean_size": 16.7}, "r²SCAN-D4 against ωB97M-V": {"on_each_member's_sign": {"agree": 3, "disagree": 0}, "on_each_pair's_order": {"agree": 3, "disagree": 0}, "mean_difference": 0.133, "mean_absolute_difference_as_percent_of_the_mean_size": 3.4, "mean_absolute_difference_in_changes_between_members_as_percent_of_their_mean_size": 2.8}}}, {"quantity": "log₁₀ K of binding, with no outer waters", "methods_and_checks": ["Single points in def2-TZVPD and SMD water, with any CCSD(T) in a local approximation (DLPNO) and near its basis limit, on B3LYP-D4's structures and vibrations of the lowest forms that a learned potential proposed, at 25 °C. Each species' form was chosen by ωB97M-V, allowing for outer waters, and so needn't be its lowest without them, or in another method. Against 553 binding constants that were measured, or follow from measured constants, ωB97M-V's values with no outer waters were 9.3 powers of ten off on average (185% of their mean size), with a mean error of +9.3. The other methods' average misses were: PBE0-D3(BJ) 10.0, r²SCAN-D4 10.1, LC-ωPBE-D3(BJ) 10.4, CCSD(T) 9.1 (on 188). Between like-charged cases that differ only in the ion or the ligand, the 2741 changes were off by 121% of their measured mean size, and 93% of the 1754 of a power of ten or more had the right sign. Within one oxidation state, the 2708 changes were off by 120% of their measured mean size, and 93% of the 1736 of a power of ten or more had the right sign. The check of ωB97M-V, whose marks were 2 powers of ten, 50% and 85%, was missed."], "members": [{"member": "n = 1", "note": "[Ru(H₂O)₆]³⁺ + C₂H₃O₂⁻ ⇌ [Ru(C₂H₃O₂)(H₂O)₅]²⁺ + H₂O. Its record lists a doubt.", "ωB97M-V": 16.5, "PBE0-D3(BJ)": 17.4, "r²SCAN-D4": 18.5, "LC-ωPBE-D3(BJ)": 16.3}, {"member": "n = 2", "note": "[Ru(C₂H₃O₂)(H₂O)₅]²⁺ + C₂H₃O₂⁻ ⇌ [Ru(C₂H₃O₂)₂(H₂O)₄]⁺ + H₂O. Its record lists a doubt.", "ωB97M-V": 12.7, "PBE0-D3(BJ)": 13.0, "r²SCAN-D4": 14.0, "LC-ωPBE-D3(BJ)": 12.2}, {"member": "n = 3", "note": "[Ru(C₂H₃O₂)₂(H₂O)₄]⁺ + C₂H₃O₂⁻ ⇌ [Ru(C₂H₃O₂)₃(H₂O)₃] + H₂O.", "ωB97M-V": 10.7, "PBE0-D3(BJ)": 11.5, "r²SCAN-D4": 12.4, "LC-ωPBE-D3(BJ)": 10.7}], "agreement": {"margin": 0.5, "all methods": {"on_each_member's_sign": {"agree": 3, "disagree": 0}, "on_each_pair's_order": {"agree": 3, "disagree": 0}}, "PBE0-D3(BJ) against ωB97M-V": {"on_each_member's_sign": {"agree": 3, "disagree": 0}, "on_each_pair's_order": {"agree": 3, "disagree": 0}, "mean_difference": 0.667, "mean_absolute_difference_as_percent_of_the_mean_size": 5.0, "mean_absolute_difference_in_changes_between_members_as_percent_of_their_mean_size": 10.3}, "r²SCAN-D4 against ωB97M-V": {"on_each_member's_sign": {"agree": 3, "disagree": 0}, "on_each_pair's_order": {"agree": 3, "disagree": 0}, "mean_difference": 1.67, "mean_absolute_difference_as_percent_of_the_mean_size": 12.5, "mean_absolute_difference_in_changes_between_members_as_percent_of_their_mean_size": 12.1}, "LC-ωPBE-D3(BJ) against ωB97M-V": {"on_each_member's_sign": {"agree": 3, "disagree": 0}, "on_each_pair's_order": {"agree": 3, "disagree": 0}, "mean_difference": -0.233, "mean_absolute_difference_as_percent_of_the_mean_size": 1.8, "mean_absolute_difference_in_changes_between_members_as_percent_of_their_mean_size": 8.6}}}, {"quantity": "the product's shortest bond from the centre to that ligand, in Å", "methods_and_checks": ["B3LYP-D4 in C-PCM water, with no outer waters. Each species' form was chosen by ωB97M-V, allowing for outer waters, and so needn't be its lowest without them, or in another method."], "members": [{"member": "n = 1", "note": "In [Ru(C₂H₃O₂)(H₂O)₅]²⁺.", "B3LYP-D4": 1.982}, {"member": "n = 2", "note": "In [Ru(C₂H₃O₂)₂(H₂O)₄]⁺.", "B3LYP-D4": 1.991}, {"member": "n = 3", "note": "In [Ru(C₂H₃O₂)₃(H₂O)₃].", "B3LYP-D4": 2.016}]}]}